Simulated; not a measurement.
{"formula": "AgAu5", "space_group": "P4/mmm", "property": "electric field gradients and quadrupole couplings", "method": {"name": "r²SCAN", "program": "dft", "known_error": "In our tests on 74 crystals, 83 quadrupole couplings of various elements lay typically 10% from the measured ones, and within 25% four times in five, though small ones can be far off."}, "notes": ["Spin–orbit coupling is left out, which can move the gradients at and beside Au. In our tests it moved some heavy elements' by next to nothing, and Bi's in Bi₂Se₃ by over half."], "caution": "Some of these results are doubtful; see the notes after them.", "values": {"sites": null}, "structure": {"cell": {"a": 2.907, "c": 12.415}, "sites": [["Ag", "1a", 0, 0, 0], ["Au", "1d", 0.5, 0.5, 0.5], ["Au", "2g", 0, 0, 0.3332], ["Au", "2h", 0.5, 0.5, 0.1654]], "relaxed_in": "r²SCAN", "starting_structure": "a calculated one from the Alexandria database"}, "ground_state": {"method": "r²SCAN", "program": "dft", "energy_above_hull_meV_per_atom": 15, "magnetic_order": "none"}, "notes_on_the_results": {"notes": ["The gradients are for atoms at rest. Vzz is the tensor's principal value of largest size, in 10²¹ V/m², and η its asymmetry. C_Q is the size of eQVzz/h, for ¹⁹⁷Au, which has spin 3/2 and Q = +547 mb (Stone, IAEA, INDC(NDS)-0833, 2021). A site's number counts its element's sites in the structure's order. None is given as a value, since a gradient at Au didn't settle.", "The gradient at Au1 didn't settle, since its Vzz of about +0.04 changes by 0.28 on a coarser mesh of k-points.", "The gradient at Au2 didn't settle, since its Vzz of about −0.11 changes by 0.16 on a coarser mesh of k-points.", "At Au3, Vzz = +2.52 along c and η = 0, so ¹⁹⁷Au has C_Q = 33.3 MHz and its NQR line at 16.7 MHz. A coarser mesh of k-points changes it by 23%.", "By Löwdin's projections, Au3's d orbitals hold 9.79 electrons, and dxy + dx²−y² − (dxz + dyz)/2 − dz² is −0.01, with z along the axis of Vzz. These counts move charge from anions to cations, so they compare only between sites with like neighbours, and to about 0.03 electron. A positive imbalance makes Vzz more positive, but uneven p orbitals, which aren't counted, often outweigh it.", "Vzz at other sites: Ag −2.18.", "At another element's site that isn't called unsure, a coarser mesh of k-points may change the gradient by up to a quarter, or by 0.04 × 10²¹ V/m² where it is small."]}, "run_times": {"this_property": ["r²SCAN single point with electric field gradients (6 atoms, 3,920 k-points, 800 eV cutoff): 31 s on 16 vCPUs (Intel Xeon).", "r²SCAN single point with electric field gradients (6 atoms, 1,936 k-points, 800 eV cutoff): 66 s on 4 vCPUs (Intel Xeon).", "r²SCAN single point (6 atoms, 864 k-points): 29 s on 4 vCPUs (Intel Xeon).", "Together these used 15 vCPU-minutes."]}}